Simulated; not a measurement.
{"property": "adsorption energy beyond DFT", "adsorbate": "AcOH", "adsorbate_name": "acetic acid", "adsorbate_formula": "C2H4O2", "surface": "bare Mo(110)", "series": ["Adsorption of the carboxylic acids, RCOOH, on bare Mo(110), changing the group R", "Adsorption of AcOH on the close-packed faces of bare metals, changing the metal", "Adsorption of AcOH on the metals, nitrides and oxides that meet in selective deposition, changing the surface"], "definition": "The energy of the slab with one adsorbate, less those of the relaxed clean slab and the free adsorbate, so that a negative one means binding. It has no zero-point, thermal or spin–orbit term.", "slab": "The slab was cut from the bulk crystal, with 4 atomic layers. The lowest 2 are held at the bulk's places. Its cell has 64 Mo, and one adsorbate on one side, which is 0.89 per nm².", "structures": "A value beyond DFT is from single points on r²SCAN+rVV10's lattice and structures, and not at its own minimum. The structure with the adsorbate is the lowest found in which it stays whole, from poses that learned potentials proposed. 1 of its C is bonded to 1 Mo of the surface; 1 of its O is bonded to 3 Mo of the surface; 1 of its O is bonded to 1 Mo of the surface.", "methods": {"RPA": "Exact exchange and the RPA's correlation on PBEsol's orbitals, with PAW, cutoffs of 570 eV for the orbitals and 200 eV for the response, and the DFT code's own corrections for that cutoff and for the mesh. It takes the whole slab, without spin, in a cell 24 Å high, with a shifted 2×2 mesh, and the free adsorbate in a box. The slab has Fermi–Dirac smearing of 0.1 eV.", "the functionals": "Plane-wave PAW DFT, with a dipole correction and Gaussian smearing of 0.2 eV, extrapolated to none. r²SCAN+rVV10 relaxed the slabs at a cutoff of 570 eV with a Γ-centred 3×3 mesh. rev-vdW-DF2 and vdW-DF2 each relaxed the lowest structure and its references again, with no search of its own (so a looser form may be lower in it) and with the slab scaled to its own lattice, at 510 eV (570 for vdW-DF2). The free adsorbate is in a box, at Γ with 0.01 eV of smearing. The DFT code's cutoffs are the middle of a smooth edge, and its single points have its search for lower electronic states. The slab's runs have no spin."}, "known_errors": {"beyond DFT": "This sort of face and adsorbate is unchecked against measurements. Against 16 measured energies of NH₃ and small organic molecules on Cu, Ag, Au and Pt, RPA erred by 0.12 eV (18%) on average, and missed our marks for changes between like cases; r²SCAN+rVV10 erred by 0.22 eV (31%) in the same cases. In tests of convergence alone, a finer mesh or a higher response cutoff moved the RPA by 0.01 eV (1%) on average.", "the functionals": "Against 16 measured energies of NH₃ and small organic molecules on Cu, Ag, Au and Pt, r²SCAN+rVV10 failed our check. It missed them by 0.22 eV on average (31% of their mean), always binding too strongly, and changes between like cases by 0.22 eV (42%). The other methods' errors in the energies were 11% in rev-vdW-DF2, 34% in vdW-DF2 and 55% in RPBE (4 cases). Against the RPA on its own structures, on Cu, Ru, Mo and TiN, r²SCAN+rVV10 bound molecules more strongly by 0.42 eV on average (44%, in 38 cases), and atoms and radicals by 0.45 eV (12%, in 17). rev-vdW-DF2 did so by 21% and 13%. In 70 random cases, two searches that were at least as thorough as this one differed by over 0.05 eV in five (by up to 1.2 eV, or about 50%), and in a sixth only one of them found a minimum with the molecule whole. So a lower structure is missed in a few per cent or more. In 25 cases, 1.3 to 2 times the area moved the energy by 0.02 eV on average (1%), and 0.19 at most. On ten metallic faces two more held layers moved CO's and O's energies by 0.06 eV on average (2%), and by 0.13 at most."}, "adsorption_energy_eV": {"RPA": -1.46, "r²SCAN+rVV10": -1.94, "rev-vdW-DF2": -1.71, "vdW-DF2": -1.2}, "agreement": "All the methods agree on the sign.", "structure": {"about": "In Å, from the slab's nearest atom, with z along the outward normal.", "cell_ang": [[10.891, 0.0, 0.0], [-3.63, 10.268, 0.0], [0.0, 0.0, 28.0]], "adsorbate": ["C 1.42 2.53 3.35", "C 1.58 1.84 2.03", "O 0.30 1.56 1.42", "O 2.26 0.59 2.18", "H 0.83 3.44 3.22", "H 2.40 2.81 3.74", "H 0.91 1.88 4.07", "H 1.75 -0.04 2.72"], "nearest_atoms_of_the_slab": ["Mo 0.00 0.00 0.00", "Mo 1.83 2.66 0.05", "Mo -0.97 2.66 0.03", "Mo 2.81 -0.02 0.08", "Mo 0.91 1.32 -2.15", "Mo 0.92 5.18 -0.03", "Mo 4.54 2.62 -0.04", "Mo -2.74 0.04 -0.04", "Mo 0.88 -2.51 -0.02", "Mo 5.44 0.06 -0.03"]}, "run_times": ["the RPA on PBEsol's orbitals, in the DFT code, 2 runs (64 to 72 atoms): 235 to 257 s each on one H100.", "the RPA on PBEsol's orbitals, for the free adsorbate, in the DFT code (8 atoms): 24 s on one H100."]}